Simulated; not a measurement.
{"formula": "Rb5KAu6", "space_group": "Immm", "property": "Mössbauer parameters", "of": {"nucleus": "197Au"}, "method": {"name": "r²SCAN", "program": "dft", "known_error": "Those of linear gold(I) were 11 to 38% too small, and those of square-planar gold(III) up to 1.9 mm/s off, most of all where the measured one is near zero."}, "notes": ["Spin–orbit coupling is left out, which can move the gradients at and beside Au. In our tests it moved some heavy elements' by next to nothing, and Bi's in Bi₂Se₃ by over half.", "The line was fitted to shifts from −1.47 to +2.45 mm/s, so one outside that range may be further off.", "The remaining notes are on the crystal's structure and ground state.", "In an intermetallic compound, boride, carbide or silicide of a transition metal, the gap in r²SCAN can be too wide as well as too narrow."], "structure": {"cell": {"a": 5.764, "b": 8.112, "c": 17.271}, "sites": [["Rb", "2a", 0, 0, 0], ["Rb", "4i", 0, 0, 0.3296], ["Rb", "4j", 0.5, 0, 0.1642], ["K", "2d", 0.5, 0, 0.5], ["Au", "4h", 0, 0.2342, 0.5], ["Au", "8l", 0, 0.2575, 0.1633]], "relaxed_in": "r²SCAN", "starting_structure": "a calculated one from the Alexandria database"}, "values": {"sites": {"Au1": {"isomer_shift_mm_per_s": null, "quadrupole_splitting_mm_per_s": -0.07, "Vzz_1e21_V_per_m2": -0.66, "asymmetry": 0.46, "Vzz_axis": "along b (towards a neighbouring Au)"}, "Au2": {"isomer_shift_mm_per_s": null, "quadrupole_splitting_mm_per_s": -0.05, "Vzz_1e21_V_per_m2": -0.46, "asymmetry": 0.1, "Vzz_axis": "at 35° to its shortest bond (to K)"}}}, "ground_state": {"method": "r²SCAN", "program": "dft", "energy_above_hull_meV_per_atom": 27, "magnetic_order": "none"}, "notes_on_the_results": {"notes": ["The parameters are for atoms at rest. Velocities are for the γ ray of 77.3 keV. The splitting has the sign of eQVzz, for the ground level's tabulated quadrupole moment Q of +547 mb (Stone, IAEA, INDC(NDS)-0833, 2021). A site's number counts its element's sites in the structure's order.", "At Au1 the isomer shift comes out as +8.04 mm/s.", "At Au2 the isomer shift comes out as +8.24 mm/s.", "By Löwdin's projections in the DFT code, Au1's d orbitals hold 9.95 electrons, and dxy + dx²−y² − (dxz + dyz)/2 − dz² is 0.00, with z along the axis of Vzz; Au2's d orbitals hold 9.95 electrons, and dxy + dx²−y² − (dxz + dyz)/2 − dz² is 0.00, with z along the axis of Vzz. These counts move charge from anions to cations, so they compare only between sites with like neighbours, and to about 0.03 electron. A positive imbalance makes Vzz more positive, but uneven p orbitals, which aren't counted, often outweigh it.", "The isomer shift is against a source in Pt, from the density at the nucleus by a straight line that is fitted to the measured shifts of 12 sites. It misses those by nearly a fifth of their range, so the shift isn't given as a value."]}, "run_times": {"this_property": ["r²SCAN single point with electric field gradients (12 atoms, 120 k-points): 21 s on 4 vCPUs (Intel Xeon).", "r²SCAN single point (12 atoms, 120 k-points): 37 s on 4 vCPUs (Intel Xeon).", "Together these used 3.9 vCPU-minutes."]}}